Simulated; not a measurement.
{"formula": "Ra2PBr", "space_group": "R-3m", "property": "relaxed structure and formation energy", "method": {"name": "r²SCAN+rVV10", "program": "dft", "known_error": "On compounds with a large volume per atom in our tests, it missed measured formation enthalpies by 0.06 eV per atom and volumes by 1.7% on average."}, "notes": ["A learned potential took the relaxation's first steps, and DFT finished it. No distortion of lower symmetry was looked for, except any that an order of spins or orbitals brings, so the crystal may be unstable against one.", "The values with spin–orbit coupling rest on a further run, with no atom moved. All the others leave it out.", "The hull is built from a list of measured and predicted phases of these elements, in the same method. Most of those were relaxed by a learned potential and then loosely by DFT, which in a few left the potential's cell as it was.", "The formation energy is relative to bcc Ra, black P (measured enthalpies usually start from red P or else from white P, which lies higher) and solid Br₂.", "Our list of phases has no other structure of this formula, so none was compared.", "Nearly all the compounds of Ra from which the hull is built are copies of like elements' compounds, so a missing competing phase is likelier than usual.", "Radium has no stable isotope, so this crystal is radioactive.", "The gap in r²SCAN+rVV10 is typically 20 to 30% too narrow, by our tests.", "With spin–orbit coupling a gap in r²SCAN+rVV10 is usually too narrow, so it needn't be nearer the real one than the gap without."], "structure": {"cell": {"a": 4.816, "c": 24.081}, "sites": [["Ra", "6c", 0, 0, 0.2615], ["P", "3a", 0, 0, 0], ["Br", "3b", 0, 0, 0.5]], "relaxed_in": "r²SCAN+rVV10", "before_relaxation": {"source": "a guess, made by putting other elements into another crystal's structure, with its cell estimated from like compounds, by learned potentials and a fit to DFT's volumes", "space_group": "R-3m", "cell": {"a": 4.89, "c": 23.327}, "sites": [["Ra", "6c", 0, 0, 0.2608], ["P", "3a", 0, 0, 0], ["Br", "3b", 0, 0, 0.5]]}}, "values": {"formation_energy_eV_per_atom": -1.709, "energy_above_hull_meV_per_atom": 0, "cohesive_energy_eV_per_atom": 3.8, "band_gap_eV": 1.44, "gap_is_direct": true, "least_direct_gap_eV": 1.44, "density_g_per_cm3": 5.8, "volume_Å3_per_atom": 40.3, "magnetic_order": "none", "formation_energy_with_spin_orbit_eV_per_atom": -1.708, "band_gap_with_spin_orbit_eV": 1.31, "least_direct_gap_with_spin_orbit_eV": 1.31, "dimensions_of_bonding": 3, "is_polar": false, "nearest_neighbours_Å": {"Ra–P": 3.27, "Ra–Br": 3.6}, "neighbours": {"Ra": "3 P at 3.27 Å and 3 Br at 3.60 Å [RaP₃Br₃ octahedron, angles 84 to 95°]", "P": "6 Ra at 3.27 Å", "Br": "6 Ra at 3.60 Å"}, "lowest_mixture_of_other_formulas": [{"formula": "Ra8P5Br", "space_group": "I-4", "share_of_atoms": 0.7, "formation_energy_eV_per_atom": -1.287, "structure_is_by_analogy": true}, {"formula": "RaBr2", "space_group": "Pnma", "share_of_atoms": 0.3, "formation_energy_eV_per_atom": -2.511, "structure_is_by_analogy": true}], "energy_above_that_mixture_meV_per_atom": -55}, "notes_on_the_results": {"notes": ["Through its 3 P and 3 Br, Ra shares edges with 12 Ra, and corners with 6 Ra (Ra–P/Br–Ra 180°).", "The relaxed crystal is itself among the listed phases, one built by analogy with a form of Ba₂PCl.", "No moments survive from a start with parallel spins.", "The band gap is direct, at the zone-boundary point k = (0, 0.5, 1). Here k is in the reciprocal axes of the conventional cell."]}, "run_times": {"relaxation_and_ground_state": ["The learned potential PET-MAD, first guess at the structure, which DFT may not use (4 atoms): 12 s on 4 vCPUs (AMD EPYC).", "r²SCAN+rVV10 single point, 2 runs (4 atoms): 16 s (32 k-points) and 26 s (64 k-points, spin-polarised) on 4 vCPUs (Intel Xeon).", "r²SCAN+rVV10 relaxation, 2 runs (4 atoms): 51 s (256 k-points, 5 steps) and 67 s (64 k-points, 8 steps) on 4 vCPUs (Intel Xeon).", "r²SCAN+rVV10 single point with band energies, 2 runs (4 atoms, 64 k-points): 15 s (bands at 48 k-points) and 16 s (bands at 6 k-points) on 4 vCPUs (Intel Xeon).", "r²SCAN+rVV10+SOC single point with band energies (4 atoms, 32 k-points, bands at 9 k-points): 30 s on 4 vCPUs (Intel Xeon).", "r²SCAN+rVV10+SOC single point with band energies (4 atoms, 32 k-points, with a search for the band edges over many further k-points): 96 s on 16 vCPUs (Intel Xeon).", "Together these used 41 vCPU-minutes."]}}